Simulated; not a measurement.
{"formula": "Sr5Al2As6", "space_group": "Pbam", "property": "orbital make-up of the electronic states", "method": {"name": "r²SCAN+rVV10, with Löwdin's projections of the states", "program": "our DFT code", "known_error": "In our tests on 61 crystals, our DFT code and VASP agreed within 0.05 eV on a centre and 1 point on a share nine times in ten, but another choice of orbitals often changes a share by 10 to 60% of itself, and typically moves a centre by 0.1 eV, or by 0.3 for an early metal's d and 0.7 for a metal's p."}, "notes": ["Our DFT code projects the states on free atoms' orbitals, made orthogonal by Löwdin's method, and our own script averages over energy, so counts and shares are approximate.", "A shell's centre is the mean energy of the middle 80% of its filled states, over all its element's atoms, and its marks are the means around their 10% and 90% points. Its count includes its share of the bonds, so a formally empty shell has one too.", "Energies are from the valence-band top, and states are counted down to −17 eV. A shell may have gaps between its marks, so its centre is a mean and needn't be a level. Weight in a distant band can pull a mark far out, and the centre too.", "The shares of the highest filled and the lowest empty state are means over any states that are degenerate with them. Those within 0.3 eV can differ, since a flatter band nearby can outweigh that state.", "The rest of the states lies in shells that aren't named, such as most elements' outer s, or in no orbital, as between the atoms. Most metals' empty p shells aren't projected on, so their neighbours' counts and shares take in part of that weight.", "The empty d shell of Sr is projected on for the shares, and not for the counts.", "The d shell of Sr is wide enough to take in part of the neighbours' states, so its weight in the filled states can be too high."], "caution": "The crystal's structure or ground state is in some doubt; see the notes after the results.", "values": {"filled_shells": {"Al 3p": {"electrons_per_atom": 1.9, "centre_eV": null, "lower_mark_eV": null, "upper_mark_eV": -1.9}, "As 4s": {"electrons_per_atom": 1.7, "centre_eV": -10.31, "lower_mark_eV": -11.8, "upper_mark_eV": -7.3}, "As 4p": {"electrons_per_atom": 4.4, "centre_eV": -2.1, "lower_mark_eV": -4.2, "upper_mark_eV": -0.9}}, "shares_within_0.3_eV_of_the_valence_band_top_percent": {"As 4p": 82, "Sr 4d": 16, "the rest": 2}, "shares_within_0.3_eV_of_the_conduction_band_bottom_percent": {"As 4p": 37, "Sr 4d": 33, "As 4s": 9, "Al 3p": 9, "the rest": 13}, "shares_of_the_highest_filled_state_percent": {"As 4p": 87, "Sr 4d": 11, "the rest": 2}, "shares_of_the_lowest_empty_state_percent": {"Sr 4d": 35, "As 4p": 29, "As 4s": 11, "Al 3p": 9, "the rest": 15}}, "structure": {"cell": {"a": 11.975, "b": 13.699, "c": 4.267}, "sites": [["Sr", "2a", 0, 0, 0], ["Sr", "4g", 0.0879, 0.2535, 0], ["Sr", "4g", 0.1747, 0.5118, 0], ["Al", "4h", 0.1741, 0.7094, 0.5], ["As", "4g", 0.1607, 0.8096, 0], ["As", "4h", 0.0097, 0.4085, 0.5], ["As", "4h", 0.1613, 0.1005, 0.5]], "relaxed_in": "r²SCAN+rVV10", "starting_structure": "a calculated one from the Alexandria database"}, "ground_state": {"method": "r²SCAN+rVV10", "program": "our DFT code", "energy_above_hull_meV_per_atom": 19, "magnetic_order": "none"}, "notes_on_the_results": {"notes": ["Part of Al 3p lies far down, among the s bands, which pull its lower mark down to −10.4 eV, and can pull its centre too, which comes out at −4.56 eV, so neither is given as a value.", "The remaining notes are on the crystal's structure and ground state.", "In r²SCAN+rVV10, a gap as narrow as this crystal's is often half the real one, or less."]}, "run_times": {"this_property": ["Our DFT code, r²SCAN+rVV10 single point with density of states, 2 runs (26 atoms, 63 k-points, 260-point k-mesh for the density of states): 84 to 99 s each on 16 vCPUs (AMD EPYC).", "Of these, the runs added for the analysis of the shells (methods run: r²SCAN+rVV10) used 26 vCPU-minutes.", "Of these, the runs added for the analysis of the band edges (methods run: r²SCAN+rVV10) used 22 vCPU-minutes.", "A calculation may also rest on runs that weren't added for it."]}}